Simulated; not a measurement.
{"formula": "(NH4)2PdCl6", "space_group": "P2_1/c", "property": "effective masses", "method": {"name": "r²SCAN+rVV10 without spin–orbit coupling or phonons, as the bare bands' conductivity masses, averaged over each edge's carriers at 300 K", "program": "The DFT code and BoltzTraP2 26.3.1", "known_error": "We have no test on crystals of molecules, whose masses depend strongly on the functional, and whose real carriers often hop as small polarons."}, "notes": ["A carrier's mass is the harmonic mean over directions.", "The distance to the next band is the least at one k-point, among the states within 0.1 eV of the edge."], "caution": "Some of these results are doubtful; see the notes after them.", "structure": {"cell": {"a": 6.815, "b": 6.818, "c": 12.002, "beta": 124.51}, "sites": [["N", "4e", 0.2513, 0.0001, 0.7501], ["H", "4e", 0.0997, 0.5565, 0.1656], ["H", "4e", 0.2318, 0.1483, 0.7557], ["H", "4e", 0.28, 0.5676, 0.3347], ["H", "4e", 0.3942, 0.5229, 0.2444], ["Pd", "2a", 0, 0, 0], ["Cl", "4e", 0.2204, 0.2408, 0.4982], ["Cl", "4e", 0.237, 0.003, 0.2355], ["Cl", "4e", 0.2593, 0.7222, 0.5]], "relaxed_in": "r²SCAN+rVV10", "starting_structure": "a calculated one from the Materials Project"}, "values": {"electron_mass_mₑ": 0.76, "electron_masses_by_direction_mₑ": {"normal to the ab plane": 0.75, "along a": 0.76, "along b": 0.76}, "electron_density_of_states_mass_mₑ": 1.2, "effective_density_of_conduction_states_at_300_K_per_cm3": 3.3e+19, "conduction_bottom_at": "Γ", "distance_to_the_next_conduction_band_eV": 0.0, "hole_mass_mₑ": 2.1, "hole_masses_by_direction_mₑ": {"along a": 1.4, "along b": 1.4, "normal to the ab plane": 36}, "hole_density_of_states_mass_mₑ": 4.3, "effective_density_of_valence_states_at_300_K_per_cm3": 2.2e+20, "valence_top_at": "Γ", "distance_to_the_next_valence_band_eV": 0.0}, "ground_state": {"method": "r²SCAN+rVV10", "program": "dft", "energy_above_hull_meV_per_atom": 0, "magnetic_order": "none"}, "notes_on_the_results": {"notes": ["The gap of these bands, 1.27 eV, is well under HSE06's with spin–orbit coupling, 2.19, so their edges may be other states than the real ones, or have other shapes.", "The remaining notes are on the crystal's structure and ground state.", "In our tests on crystals of molecules, so narrow a gap in r²SCAN+rVV10 was typically 25 to 40% narrower than HSE06's."]}, "run_times": {"this_property": ["r²SCAN+rVV10 single point with band energies, 6 runs (34 atoms, 24 k-points): from 6 s (bands at 1 k-point) to 28 s (bands at 320 k-points) on 16 vCPUs (AMD EPYC), summing to 2.0 min.", "BoltzTraP2, band interpolation and Boltzmann transport (34 atoms, 12 bands, 532 irreducible k-points): 6 s on 4 vCPUs (AMD EPYC).", "Together these used 32 vCPU-minutes."]}}